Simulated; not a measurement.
{"series": "Core levels of fluorinating gases, as free molecules", "what_changes": "the gas", "about": "These values are gathered from the members' own records, and the series may have further members that aren't given here. A pair of members is compared in the methods that have both. The methods disagree on it if two put it in opposite orders, each by more than any stated margin, and it's otherwise too close to tell if one is within that margin. Signs are counted likewise. A percentage is null where the mean size is within the margin. Agreement between methods doesn't show that they're right.", "quantities": [{"quantity": "F 1s binding energy from the vacuum level, in eV", "methods_and_checks": ["Plane-wave PAW DFT in VASP 6.6.1, as the difference of total energies with and without a core hole, corrected on a surface for the hole's periodic images. Each functional takes the same structure, which r²SCAN+rVV10 in our DFT code relaxed, mostly from a learned potential's proposal. Each element's binding energies are tied to one measured line, so the functionals' agreement on their size shows little, and it's their changes between members that test them. The runs have a frozen core, and on our test molecules r²SCAN's 2p shifts of Al, Si, P and S were on average 6 to 7% larger than all-electron PySCF's, by up to 0.6 eV, and some metals' were off by as large a share or more. A small shift whose initial- and final-state parts nearly cancel can be off by a larger one. A member with unlike atoms of an element gives the sort that its note names. Unless the quantity names an element, that atom can be of another element from one member to the next, as the one that binds comes first. Outside metals each face has its own zero, its vacuum level, so a change of binding energy between faces includes that of their potentials, and spectra wouldn't show it as it stands. Members can differ in their site and coverage, and their own records have the known errors."], "members": [{"member": "HF", "note": "1s of F bonded to H", "r²SCAN": 694.31, "HSE06": 694.31, "RPBE": 694.31, "PBEsol": 694.31}, {"member": "F2", "note": "1s of F bonded to F", "r²SCAN": 696.75, "HSE06": 696.73, "RPBE": 696.67, "PBEsol": 696.84}, {"member": "NF3", "note": "1s of F bonded to N", "r²SCAN": 694.79, "HSE06": 694.85, "RPBE": 694.59, "PBEsol": 694.77}, {"member": "SF4", "note": "1s of F bonded to S; the mean of 2 at 692.80 and 2 at 695.08 in r²SCAN", "r²SCAN": 693.94, "HSE06": 693.92, "RPBE": 693.71, "PBEsol": 693.89}, {"member": "SF6", "note": "1s of F bonded to S", "r²SCAN": 694.88, "HSE06": 694.89, "RPBE": 694.59, "PBEsol": 694.8}, {"member": "ClF", "note": "1s of F bonded to Cl", "r²SCAN": 694.48, "HSE06": 694.35, "RPBE": 694.36, "PBEsol": 694.51}, {"member": "ClF3", "note": "1s of F bonded to Cl; the mean of 2 at 692.35 and 1 at 694.77 in r²SCAN", "r²SCAN": 693.16, "HSE06": 693.11, "RPBE": 692.99, "PBEsol": 693.17}, {"member": "BrF3", "note": "1s of F bonded to Br; the mean of 2 at 691.93 and 1 at 693.90 in r²SCAN", "r²SCAN": 692.59, "HSE06": 692.53, "RPBE": 692.43, "PBEsol": 692.61}, {"member": "IF5", "note": "1s of F bonded to I; the mean of 4 at 692.84 and 1 at 693.90 in r²SCAN", "r²SCAN": 693.05, "HSE06": 693.02, "RPBE": 692.81, "PBEsol": 693.0}, {"member": "XeF2", "note": "1s of F bonded to Xe; its sort is unchecked against measurements", "r²SCAN": 691.34, "HSE06": 691.22, "RPBE": 691.28, "PBEsol": 691.46}, {"member": "COF2", "note": "1s of F bonded to C", "r²SCAN": 695.54, "HSE06": 695.55, "RPBE": 695.32, "PBEsol": 695.48}, {"member": "FNO", "note": "1s of F bonded to N", "r²SCAN": 691.83, "HSE06": 691.7, "RPBE": 691.8, "PBEsol": 691.97}, {"member": "PF5", "note": "1s of F bonded to P; the mean of 2 at 694.15 and 3 at 695.28 in r²SCAN", "r²SCAN": 694.83, "HSE06": 694.82, "RPBE": 694.56, "PBEsol": 694.75}], "agreement": {"margin": 0.1, "all methods": {"on_each_member's_sign": {"agree": 13, "disagree": 0}, "on_each_pair's_order": {"agree": 73, "disagree": 0, "too_close_to_tell": 5}}, "HSE06 against r²SCAN": {"on_each_member's_sign": {"agree": 13, "disagree": 0}, "on_each_pair's_order": {"agree": 73, "disagree": 0, "too_close_to_tell": 5}, "mean_difference": -0.0377, "mean_absolute_difference_as_percent_of_the_mean_size": 0.0, "mean_absolute_difference_in_changes_between_members_as_percent_of_their_mean_size": 3.8}, "RPBE against r²SCAN": {"on_each_member's_sign": {"agree": 13, "disagree": 0}, "on_each_pair's_order": {"agree": 74, "disagree": 0, "too_close_to_tell": 4}, "mean_difference": -0.159, "mean_absolute_difference_as_percent_of_the_mean_size": 0.0, "mean_absolute_difference_in_changes_between_members_as_percent_of_their_mean_size": 6.3}, "PBEsol against r²SCAN": {"on_each_member's_sign": {"agree": 13, "disagree": 0}, "on_each_pair's_order": {"agree": 75, "disagree": 0, "too_close_to_tell": 3}, "mean_difference": 0.00538, "mean_absolute_difference_as_percent_of_the_mean_size": 0.0, "mean_absolute_difference_in_changes_between_members_as_percent_of_their_mean_size": 4.8}}}, {"quantity": "N 1s binding energy from the vacuum level, in eV", "methods_and_checks": ["Plane-wave PAW DFT in VASP 6.6.1, as the difference of total energies with and without a core hole, corrected on a surface for the hole's periodic images. Each functional takes the same structure, which r²SCAN+rVV10 in our DFT code relaxed, mostly from a learned potential's proposal. Each element's binding energies are tied to one measured line, so the functionals' agreement on their size shows little, and it's their changes between members that test them. The runs have a frozen core, and on our test molecules r²SCAN's 2p shifts of Al, Si, P and S were on average 6 to 7% larger than all-electron PySCF's, by up to 0.6 eV, and some metals' were off by as large a share or more. A small shift whose initial- and final-state parts nearly cancel can be off by a larger one. A member with unlike atoms of an element gives the sort that its note names. Unless the quantity names an element, that atom can be of another element from one member to the next, as the one that binds comes first. Outside metals each face has its own zero, its vacuum level, so a change of binding energy between faces includes that of their potentials, and spectra wouldn't show it as it stands. Members can differ in their site and coverage, and their own records have the known errors."], "members": [{"member": "NF3", "note": "1s of N bonded to 3 F", "r²SCAN": 414.21, "HSE06": 414.52, "RPBE": 413.88, "PBEsol": 414.13}, {"member": "FNO", "note": "1s of N bonded to O and F", "r²SCAN": 413.06, "HSE06": 413.48, "RPBE": 412.65, "PBEsol": 412.87}], "agreement": {"margin": 0.1, "all methods": {"on_each_member's_sign": {"agree": 2, "disagree": 0}, "on_each_pair's_order": {"agree": 1, "disagree": 0}}, "HSE06 against r²SCAN": {"on_each_member's_sign": {"agree": 2, "disagree": 0}, "on_each_pair's_order": {"agree": 1, "disagree": 0}, "mean_difference": 0.365, "mean_absolute_difference_as_percent_of_the_mean_size": 0.1, "mean_absolute_difference_in_changes_between_members_as_percent_of_their_mean_size": 9.6}, "RPBE against r²SCAN": {"on_each_member's_sign": {"agree": 2, "disagree": 0}, "on_each_pair's_order": {"agree": 1, "disagree": 0}, "mean_difference": -0.37, "mean_absolute_difference_as_percent_of_the_mean_size": 0.1, "mean_absolute_difference_in_changes_between_members_as_percent_of_their_mean_size": 7.0}, "PBEsol against r²SCAN": {"on_each_member's_sign": {"agree": 2, "disagree": 0}, "on_each_pair's_order": {"agree": 1, "disagree": 0}, "mean_difference": -0.135, "mean_absolute_difference_as_percent_of_the_mean_size": 0.0, "mean_absolute_difference_in_changes_between_members_as_percent_of_their_mean_size": 9.6}}}, {"quantity": "S 2p3/2 binding energy from the vacuum level, in eV", "methods_and_checks": ["Plane-wave PAW DFT in VASP 6.6.1, as the difference of total energies with and without a core hole, corrected on a surface for the hole's periodic images. Each functional takes the same structure, which r²SCAN+rVV10 in our DFT code relaxed, mostly from a learned potential's proposal. Each element's binding energies are tied to one measured line, so the functionals' agreement on their size shows little, and it's their changes between members that test them. The runs have a frozen core, and on our test molecules r²SCAN's 2p shifts of Al, Si, P and S were on average 6 to 7% larger than all-electron PySCF's, by up to 0.6 eV, and some metals' were off by as large a share or more. A small shift whose initial- and final-state parts nearly cancel can be off by a larger one. A member with unlike atoms of an element gives the sort that its note names. Unless the quantity names an element, that atom can be of another element from one member to the next, as the one that binds comes first. Outside metals each face has its own zero, its vacuum level, so a change of binding energy between faces includes that of their potentials, and spectra wouldn't show it as it stands. Members can differ in their site and coverage, and their own records have the known errors."], "members": [{"member": "SF4", "note": "2p3/2 of S bonded to 4 F", "r²SCAN": 177.4, "HSE06": 177.76, "RPBE": 176.99, "PBEsol": 177.05}, {"member": "SF6", "note": "2p3/2 of S bonded to 6 F", "r²SCAN": 180.09, "HSE06": 180.39, "RPBE": 179.56, "PBEsol": 179.57}], "agreement": {"margin": 0.1, "all methods": {"on_each_member's_sign": {"agree": 2, "disagree": 0}, "on_each_pair's_order": {"agree": 1, "disagree": 0}}, "HSE06 against r²SCAN": {"on_each_member's_sign": {"agree": 2, "disagree": 0}, "on_each_pair's_order": {"agree": 1, "disagree": 0}, "mean_difference": 0.33, "mean_absolute_difference_as_percent_of_the_mean_size": 0.2, "mean_absolute_difference_in_changes_between_members_as_percent_of_their_mean_size": 2.2}, "RPBE against r²SCAN": {"on_each_member's_sign": {"agree": 2, "disagree": 0}, "on_each_pair's_order": {"agree": 1, "disagree": 0}, "mean_difference": -0.47, "mean_absolute_difference_as_percent_of_the_mean_size": 0.3, "mean_absolute_difference_in_changes_between_members_as_percent_of_their_mean_size": 4.5}, "PBEsol against r²SCAN": {"on_each_member's_sign": {"agree": 2, "disagree": 0}, "on_each_pair's_order": {"agree": 1, "disagree": 0}, "mean_difference": -0.435, "mean_absolute_difference_as_percent_of_the_mean_size": 0.2, "mean_absolute_difference_in_changes_between_members_as_percent_of_their_mean_size": 6.3}}}, {"quantity": "Cl 2p3/2 binding energy from the vacuum level, in eV", "methods_and_checks": ["Plane-wave PAW DFT in VASP 6.6.1, as the difference of total energies with and without a core hole, corrected on a surface for the hole's periodic images. Each functional takes the same structure, which r²SCAN+rVV10 in our DFT code relaxed, mostly from a learned potential's proposal. Each element's binding energies are tied to one measured line, so the functionals' agreement on their size shows little, and it's their changes between members that test them. The runs have a frozen core, and on our test molecules r²SCAN's 2p shifts of Al, Si, P and S were on average 6 to 7% larger than all-electron PySCF's, by up to 0.6 eV, and some metals' were off by as large a share or more. A small shift whose initial- and final-state parts nearly cancel can be off by a larger one. A member with unlike atoms of an element gives the sort that its note names. Unless the quantity names an element, that atom can be of another element from one member to the next, as the one that binds comes first. Outside metals each face has its own zero, its vacuum level, so a change of binding energy between faces includes that of their potentials, and spectra wouldn't show it as it stands. Members can differ in their site and coverage, and their own records have the known errors."], "members": [{"member": "ClF", "note": "2p3/2 of Cl bonded to F", "r²SCAN": 209.36, "HSE06": 209.42, "RPBE": 209.27, "PBEsol": 209.35}, {"member": "ClF3", "note": "2p3/2 of Cl bonded to 3 F", "HSE06": 213.12, "RPBE": 212.49, "PBEsol": 212.58}]}, {"quantity": "O 1s binding energy from the vacuum level, in eV", "methods_and_checks": ["Plane-wave PAW DFT in VASP 6.6.1, as the difference of total energies with and without a core hole, corrected on a surface for the hole's periodic images. Each functional takes the same structure, which r²SCAN+rVV10 in our DFT code relaxed, mostly from a learned potential's proposal. Each element's binding energies are tied to one measured line, so the functionals' agreement on their size shows little, and it's their changes between members that test them. The runs have a frozen core, and on our test molecules r²SCAN's 2p shifts of Al, Si, P and S were on average 6 to 7% larger than all-electron PySCF's, by up to 0.6 eV, and some metals' were off by as large a share or more. A small shift whose initial- and final-state parts nearly cancel can be off by a larger one. A member with unlike atoms of an element gives the sort that its note names. Unless the quantity names an element, that atom can be of another element from one member to the next, as the one that binds comes first. Outside metals each face has its own zero, its vacuum level, so a change of binding energy between faces includes that of their potentials, and spectra wouldn't show it as it stands. Members can differ in their site and coverage, and their own records have the known errors."], "members": [{"member": "COF2", "note": "1s of O bonded to C", "r²SCAN": 540.6, "HSE06": 540.65, "RPBE": 540.42, "PBEsol": 540.61}, {"member": "FNO", "note": "1s of O bonded to N", "r²SCAN": 543.78, "HSE06": 543.88, "RPBE": 543.51, "PBEsol": 543.7}], "agreement": {"margin": 0.1, "all methods": {"on_each_member's_sign": {"agree": 2, "disagree": 0}, "on_each_pair's_order": {"agree": 1, "disagree": 0}}, "HSE06 against r²SCAN": {"on_each_member's_sign": {"agree": 2, "disagree": 0}, "on_each_pair's_order": {"agree": 1, "disagree": 0}, "mean_difference": 0.075, "mean_absolute_difference_as_percent_of_the_mean_size": 0.0, "mean_absolute_difference_in_changes_between_members_as_percent_of_their_mean_size": 1.6}, "RPBE against r²SCAN": {"on_each_member's_sign": {"agree": 2, "disagree": 0}, "on_each_pair's_order": {"agree": 1, "disagree": 0}, "mean_difference": -0.225, "mean_absolute_difference_as_percent_of_the_mean_size": 0.0, "mean_absolute_difference_in_changes_between_members_as_percent_of_their_mean_size": 2.8}, "PBEsol against r²SCAN": {"on_each_member's_sign": {"agree": 2, "disagree": 0}, "on_each_pair's_order": {"agree": 1, "disagree": 0}, "mean_difference": -0.035, "mean_absolute_difference_as_percent_of_the_mean_size": 0.0, "mean_absolute_difference_in_changes_between_members_as_percent_of_their_mean_size": 2.8}}}]}